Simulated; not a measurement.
{"formula": "CdIn2GeAs4", "space_group": "I-42m", "property": "Seebeck coefficient against doping and temperature", "of": {"carriers": "holes"}, "method": {"name": "Boltzmann equation at a constant relaxation time, on r²SCAN's bands with spin–orbit coupling and without rVV10", "program": "The DFT code and BoltzTraP2 26.3.1", "known_error": "In our tests on six undoped semimetals at 300 K, it had the wrong sign in four, and missed the measured coefficients by 9 to 177 μV/K. In later tests with the DFT code on ScAs and WSi₂, whose bands overlap by over 1 eV, it had the right signs, and missed their small coefficients by up to 7 μV/K. In our tests on 18 doped crystals with gaps under 1 eV in r²SCAN, it missed 76 measured coefficients by 24 μV/K in the median, and nine in ten by under 100."}, "notes": ["BoltzTraP2 interpolated the bands from 146 k-points that symmetry leaves distinct, and misses further points near the edges by about 2 meV.", "The undoped values hang on the gap, and the coefficient above all on the assumption that electrons and holes have the same relaxation time. At 300 K they hold only for a perfect crystal, since a real one's defects can outnumber so few carriers.", "Each mass is that of one parabolic band with as many holes and the same conductivity or Seebeck coefficient. Those are of the holes alone, and count the undoped crystal's own among them.", "The values without an axis are for grains of all orientations side by side.", "While one sign of carrier conducts, the coefficient depends on how the relaxation time changes with energy, and not on its length. The second set of values has scattering in proportion to the density of states, which in doped crystals missed measurements by more, nearly always falling short, and sometimes had the wrong sign.", "Doping only moves the Fermi level in the static crystal's bands, which is crude at 10²¹ per cm³. Phonon drag and polarons are left out, and whether the crystal can be so doped or so heated isn't calculated."], "caution": "Some of these results are doubtful; see the notes after them.", "structure": {"cell": {"a": 6.024, "c": 11.69}, "sites": [["Cd", "2a", 0, 0, 0], ["In", "4d", 0, 0.5, 0.25], ["Ge", "2b", 0, 0, 0.5], ["As", "8i", 0.235, 0.235, 0.3811]], "relaxed_in": "r²SCAN+rVV10", "starting_structure": "a calculated one from the Alexandria database"}, "values": {"net_doping_per_cm3": [1e+18, 1e+19, 1e+20, 1e+21], "seebeck_coefficient_microvolt_per_K": {"300 K": [295, 222, 105, 41], "600 K": [-47, 271, 187, 78], "900 K": [-65, 124, 242, 110]}, "seebeck_coefficient_with_scattering_by_density_of_states_microvolt_per_K": {"300 K": [-266, -4, 44, 13], "600 K": [-87, -187, -35, 24], "900 K": [-49, -98, -164, 23]}, "seebeck_coefficient_by_axis_microvolt_per_K": {"a": {"300 K": [311, 239, 103, 41], "600 K": [-46, 278, 186, 78], "900 K": [-67, 126, 242, 109]}, "c": {"300 K": [275, 196, 107, 41], "600 K": [-49, 261, 188, 79], "900 K": [-62, 121, 243, 111]}}, "conductivity_over_relaxation_time_1e18_per_ohm_m_s": {"300 K": [0.092, 0.7, 5.6, 46], "600 K": [0.46, 0.67, 5.4, 44], "900 K": [1.3, 1.1, 5.1, 42]}, "conductivity_over_relaxation_time_by_axis_1e18_per_ohm_m_s": {"a": {"300 K": [0.077, 0.63, 5.5, 44], "600 K": [0.43, 0.64, 5.2, 42], "900 K": [1.2, 1.0, 4.9, 40]}, "c": {"300 K": [0.12, 0.84, 5.9, 50], "600 K": [0.53, 0.75, 5.7, 48], "900 K": [1.4, 1.2, 5.5, 46]}}, "undoped_seebeck_coefficient_microvolt_per_K": {"300 K": -145, "600 K": -98, "900 K": -80}, "undoped_seebeck_coefficient_with_scattering_by_density_of_states_microvolt_per_K": {"300 K": -134, "600 K": -61, "900 K": -43}, "undoped_seebeck_coefficient_by_axis_microvolt_per_K": {"a": {"300 K": -148, "600 K": -99, "900 K": -82}, "c": {"300 K": -141, "600 K": -96, "900 K": -76}}, "undoped_conductivity_over_relaxation_time_1e18_per_ohm_m_s": {"300 K": 0.11, "600 K": 0.59, "900 K": 1.4}, "undoped_conductivity_over_relaxation_time_by_axis_1e18_per_ohm_m_s": {"a": {"300 K": 0.096, "600 K": 0.54, "900 K": 1.3}, "c": {"300 K": 0.13, "600 K": 0.68, "900 K": 1.5}}, "undoped_carriers_of_each_sign_per_cm3": {"300 K": 8.1e+16, "600 K": 7.9e+17, "900 K": 2.7e+18}, "fermi_level_below_the_valence_band_top_eV": {"300 K": [-0.04, 0.03, 0.13, 0.37], "600 K": [-0.15, -0.05, 0.1, 0.36], "900 K": [-0.24, -0.14, 0.05, 0.33]}, "conductivity_mass_in_electron_masses": {"300 K": [0.36, 0.4, 0.5, 0.62], "600 K": [0.47, 0.48, 0.53, 0.64], "900 K": [0.54, 0.54, 0.56, 0.67]}, "seebeck_mass_in_electron_masses": {"300 K": [0.46, 0.54, 0.82, 1.4], "600 K": [0.76, 0.78, 0.93, 1.4], "900 K": [0.96, 0.97, 1.1, 1.3]}, "highest_power_factor_over_relaxation_time_1e10_W_per_m_K2_s": {"300 K": 7.7, "600 K": 27, "900 K": 51}, "doping_at_that_power_factor_per_cm3": {"300 K": 7e+20, "600 K": 9e+20, "900 K": 9e+20}, "seebeck_coefficient_at_that_power_factor_microvolt_per_K": {"300 K": 47, "600 K": 84, "900 K": 118}, "with_a_coefficient_of_at_least_100_microvolt_per_K": {"highest_power_factor_over_relaxation_time_1e10_W_per_m_K2_s": {"300 K": 6.2, "600 K": 27}, "doping_at_that_power_factor_per_cm3": {"300 K": 1e+20, "600 K": 6e+20}, "seebeck_coefficient_at_that_power_factor_microvolt_per_K": {"300 K": 102, "600 K": 100}}, "gap_of_these_bands_eV": 0.09}, "ground_state": {"method": "r²SCAN+rVV10", "program": "dft", "energy_above_hull_meV_per_atom": 6, "magnetic_order": "none"}, "notes_on_the_results": {"notes": ["The undoped crystal's own electrons and holes change the coefficient by 10 μV/K or more up to 10¹⁸ per cm³ at 300 K, up to 10¹⁹ at 600 K and up to 10¹⁹ at 900 K, and the second set's often at heavier doping and lower temperature too. Those values, of which some even have their sign reversed, hang on the gap, and on giving electrons and holes the same relaxation time. r²SCAN usually makes a gap too narrow. HSE06 gives these bands a gap of 0.44 eV.", "The bands have a gap of 0.09 eV, against a gap of 0.16 eV without spin–orbit coupling. A narrow gap or an overlap can change much with the method, and these results with it.", "Within 0.3 eV of their top, the valence bands have maxima at Γ (one valley) and at Γ (one valley, 0.08 eV lower).", "The highest power factor is sought among the dopings of 10¹⁷ to 10²¹ per cm³ that give the coefficient the carriers' own sign, and leave the Fermi level within 0.5 eV of the gap. At 300 and 600 K its coefficient is under 100 μV/K in size, so the carriers' own conduction of heat would leave a poor thermoelectric.", "The remaining notes are on the crystal's structure and ground state.", "In r²SCAN+rVV10, a gap as narrow as this crystal's is often half the real one, or less."]}, "run_times": {"this_property": ["r²SCAN single point, 2 runs (8 atoms): 11 s (75 k-points) and 14 s (200 k-points) on 4 vCPUs (AMD EPYC).", "r²SCAN single point with band energies, 4 runs (8 atoms, 5×5×5 k-mesh): from 9 s (bands at 3 k-points) to 22 s (bands at 70 k-points) on 4 vCPUs (AMD EPYC), summing to 56 s.", "r²SCAN+SOC single point with band energies, 4 runs (8 atoms, 5×5×5 k-mesh): from 18 s (bands at 12 k-points) to 40 s (bands at 78 k-points) on 16 vCPUs (AMD EPYC), summing to 1.8 min.", "BoltzTraP2, band interpolation and Boltzmann transport (8 atoms, 8 bands, 146 irreducible k-points): 8 s on 4 vCPUs (AMD EPYC).", "BoltzTraP2, band interpolation and search for valleys (8 atoms, 8 bands, 146 irreducible k-points): 9 s on 4 vCPUs (AMD EPYC).", "Together these used 36 vCPU-minutes."]}}